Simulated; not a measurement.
{"formula": "Cs2Mg2SnTe4", "space_group": "C2/m", "property": "relaxed structure and formation energy", "method": {"name": "r²SCAN+rVV10", "program": "dft"}, "notes": ["A learned potential took the relaxation's first steps, and DFT finished it. No distortion of lower symmetry was looked for, except any that an order of spins or orbitals brings, so the crystal may be unstable against one.", "The values with spin–orbit coupling rest on a further run, with no atom moved. All the others leave it out.", "The hull is built from a list of measured and predicted phases of these elements, in the same method. Most of those were relaxed by a learned potential and then loosely by DFT, which in a few left the potential's cell as it was.", "A label such as Te1 counts that element's sites, in the structure's order.", "The formation energy is relative to bcc Cs, hcp Mg, grey Sn and trigonal Te.", "Our list of phases has no other structure of this formula, so none was compared.", "The gap in r²SCAN+rVV10 is typically 20 to 30% too narrow, by our tests."], "structure": {"cell": {"a": 17.192, "b": 4.647, "c": 8.923, "beta": 108.39}, "sites": [["Cs", "4i", 0.1273, 0, 0.5418], ["Mg", "4i", 0.3293, 0, 0.0217], ["Sn", "2a", 0, 0, 0], ["Te", "4i", 0.2029, 0, 0.1698], ["Te", "4i", 0.4819, 0, 0.2369]], "relaxed_in": "r²SCAN+rVV10", "before_relaxation": {"source": "a calculated one from the Alexandria database", "space_group": "C2/m", "cell": {"a": 17.451, "b": 4.707, "c": 9.07, "beta": 108.39}, "sites": [["Cs", "4i", 0.1271, 0, 0.5428], ["Mg", "4i", 0.3292, 0, 0.0225], ["Sn", "2a", 0, 0, 0], ["Te", "4i", 0.2024, 0, 0.1671], ["Te", "4i", 0.4813, 0, 0.2351]]}}, "values": {"formation_energy_eV_per_atom": -1.012, "energy_above_hull_meV_per_atom": 34, "cohesive_energy_eV_per_atom": 3.09, "band_gap_eV": 1.44, "gap_is_direct": false, "least_direct_gap_eV": 1.66, "density_g_per_cm3": 4.63, "volume_Å3_per_atom": 37.58, "magnetic_order": "none", "formation_energy_with_spin_orbit_eV_per_atom": -1.003, "band_gap_with_spin_orbit_eV": 1.4, "least_direct_gap_with_spin_orbit_eV": 1.62, "dimensions_of_bonding": 3, "is_polar": false, "nearest_neighbours_Å": {"Mg–Te": 2.72, "Sn–Te": 3.22, "Cs–Te": 3.84}, "neighbours": {"Cs": "7 Te at 3.84 to 3.98 Å", "Mg": "4 Te (1 at 2.72, 2 at 2.83 and 1 at 2.88 Å) [MgTe₄ tetrahedron, angles 104 to 113°]", "Sn": "6 Te (4 at 3.22 and 2 at 3.34 Å) [SnTe₆ octahedron]", "Te1": "3 Mg (2 at 2.83 and 1 at 2.88 Å), 1 Sn at 3.34 Å and 3 Cs (1 at 3.93 and 2 at 3.98 Å)", "Te2": "1 Mg at 2.72 Å, 2 Sn at 3.22 Å and 4 Cs (2 at 3.84 and 2 at 3.89 Å)"}, "shortest_distances_of_other_pairs_Å": {"Mg–Mg": 3.51, "Mg–Sn": 3.8}, "lowest_mixture_of_other_formulas": [{"formula": "Cs2Mg3Te4", "space_group": "Ibam", "share_of_atoms": 0.667, "formation_energy_eV_per_atom": -1.228, "structure_is_from": "OQMD"}, {"formula": "Cs3SnTe3", "space_group": "C2/c", "share_of_atoms": 0.173, "formation_energy_eV_per_atom": -1.072, "structure_is_from": "the Materials Project"}, {"formula": "SnTe", "space_group": "Fm-3m", "share_of_atoms": 0.148, "formation_energy_eV_per_atom": -0.283, "structure_is_from": "the Materials Project"}, {"formula": "Sn", "share_of_atoms": 0.012}], "energy_above_that_mixture_meV_per_atom": 34}, "notes_on_the_results": {"notes": ["Through its 4 Te, Mg shares edges with 2 Mg and 2 Sn, and corners with 2 Mg (Mg–Te–Mg 110°) and 1 Sn. Through its 6 Te, Sn shares edges with 4 Mg and 2 Sn, and corners with 2 Mg. That count leaves out Cs.", "No moments survive from a start with parallel spins.", "The band gap is indirect, from a point near k = (1, 0.2, −0.5) to the zone-boundary point k = (0, 0, 0.5). The least direct gap lies at a point near k = (0, 0.16, 0.5). Here k is in the reciprocal axes of the conventional cell."], "on_the_method": {"known_error": "On compounds with a large volume per atom in our tests, it missed measured formation enthalpies by 0.06 eV per atom and volumes by 1.7% on average. Its competing phases and elements may have used any of our builds. Put on one zero, their energies agreed within 0.13 meV per atom in nine of ten, but about one magnetic run in fifty ended in another state."}}, "run_times": {"relaxation_and_ground_state": ["The learned potential PET-MAD, first guess at the structure, which DFT may not use (9 atoms): 11 s on 4 vCPUs (AMD EPYC).", "r²SCAN+rVV10 single point, 2 runs (9 atoms): 12 s (24 k-points) and 26 s (36 k-points, spin-polarised) on 4 vCPUs (Intel Xeon).", "r²SCAN+rVV10 relaxation, 2 runs (9 atoms): 6 s (36 k-points, 6 steps) and 10 s (135 k-points, 2 steps) on 16 vCPUs.", "r²SCAN+rVV10 single point with band energies (9 atoms, 36 k-points, bands at 65 k-points): 10 s on 16 vCPUs (Intel Xeon).", "r²SCAN+rVV10 single point with band energies (9 atoms, 36 k-points, bands at 22 k-points): 25 s on 4 vCPUs (Intel Xeon).", "r²SCAN+rVV10+SOC single point with band energies (9 atoms, 24 k-points, bands at 12 k-points): 6 s on 16 vCPUs (AMD EPYC).", "Together these used 13 vCPU-minutes."]}}